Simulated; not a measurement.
{"formula": "La2Zn3Ga4Al", "space_group": "P-4m2", "property": "Bader charges", "method": {"name": "r²SCAN, with Bader's analysis of the density", "program": "our DFT code", "known_error": "In our tests on over 100 crystals, our DFT code's and VASP's mean charges of an element differed by 0.01 e in the median, and by about 0.3 e at most, in perchlorates, where our DFT code's match a calculation with all the electrons."}, "notes": ["Sites are numbered by element in the order of the structure's list, and are given only where an element's atoms differ by 0.05 e or more.", "A Bader charge is not an oxidation state: in a salt it's usually smaller, and in an alloy it also counts how the atoms share the space.", "Our own script averages the atoms' charges, and gives any maximum of the density on a bond between two like atoms of a non-metal or metalloid to those atoms.", "Electrons between the atoms, as in an electride, count as an atom's unless the density has a maximum there."], "values": {"mean_charges_e": {"La": 1.44, "Zn": -0.31, "Ga": -0.75, "Al": 1.03}, "charges_of_unlike_sites_e": {"Zn1": -0.22, "Zn2": -0.36, "Ga1": -0.34, "Ga2": -0.34, "Ga3": -1.15}, "mean_basin_volumes_Å3": {"La": 22.9, "Zn": 17.4, "Ga": 21.4, "Al": 12.8}}, "structure": {"cell": {"a": 4.285, "c": 10.696}, "sites": [["La", "2g", 0, 0.5, 0.2523], ["Zn", "1a", 0, 0, 0], ["Zn", "2g", 0, 0.5, 0.6314], ["Ga", "1c", 0.5, 0.5, 0.5], ["Ga", "1d", 0, 0, 0.5], ["Ga", "2g", 0, 0.5, 0.8621], ["Al", "1b", 0.5, 0.5, 0]], "relaxed_in": "r²SCAN", "starting_structure": "a calculated one from the Alexandria database"}, "ground_state": {"method": "r²SCAN", "program": "our DFT code", "energy_above_hull_meV_per_atom": 1, "magnetic_order": "none"}, "run_times": {"this_property": ["Our DFT code, r²SCAN single point with Bader charges (10 atoms, 432 k-points): 39 s on 4 vCPUs (AMD EPYC)."]}}